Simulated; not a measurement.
{"formula": "PuCoAl", "space_group": "Amm2", "property": "altermagnetism and spin splitting", "method": {"name": "r²SCAN", "program": "dft", "known_error": "Its classing of a given order agreed with a second analysis for all 137 antiferromagnets in our tests, so it is as sure as the calculated order and structure."}, "notes": ["The values leave out spin–orbit coupling.", "The remaining notes are on the crystal's structure and ground state.", "r²SCAN puts the magnetic metals Cr, Fe and Co too low in energy beside many of their compounds, so one that has been made can seem unstable, most of all where that element is among its competing phases.", "A partly filled 5f shell has several states in r²SCAN, and a calculation can end in one that is up to 0.1 eV per atom above the lowest, with another gap and another ranking of the magnetic orders. In our tests, r²SCAN's volumes for metals with moments on plutonium ran from 6% too small to 10% too large. An order of the 5f electrons can distort a crystal far more here than it really does: in our tests it strained a cubic one by 3.5%.", "The moments on plutonium are the spins alone, without the orbital moment, which opposes the spin and is usually as large or larger. The real moments on plutonium, and their order, may be quite different, and in many such metals they vanish. With five 5f electrons plutonium's real moment is about 1 μB at most, and with six it is zero, so a larger spin here doesn't mean a larger real moment.", "DFT can miss strong correlation in the 5f bands of plutonium, so the real states at the Fermi level may be quite different.", "r²SCAN can give a metal moments that are too large, or that the real one lacks, and can choose the wrong order."], "caution": "The crystal's structure or ground state is in some doubt; see the notes after the results.", "structure": {"cell": {"a": 3.98, "b": 11.695, "c": 6.759}, "sites": [["Pu", "2a", 0, 0, 0], ["Pu", "4d", 0, 0.2067, 0.3452], ["Co", "2a", 0, 0, 0.5636], ["Co", "4e", 0.5, 0.1564, 0.0666], ["Al", "2b", 0.5, 0, 0.3393], ["Al", "4e", 0.5, 0.1167, 0.6823]], "relaxed_in": "r²SCAN", "starting_structure": "a calculated one from the Materials Project"}, "values": {"is_altermagnet": false, "largest_spin_moment_within_a_sphere_μB": 4.62}, "ground_state": {"method": "r²SCAN", "program": "dft", "energy_above_hull_meV_per_atom": 94, "magnetic_order": "antiferromagnetic"}, "notes_on_the_results": {"notes": ["In the calculated order, spins are opposed in all of the Co2–Pu1 pairs at 2.74 Å and in all of the Co2–Pu2 pairs at 2.80 Å. An element's sites are numbered as they come in the structure. The real crystal's pattern can be another.", "It isn't an altermagnet, since a translation takes one spin's atoms to the other's, which makes the two spins' bands the same at every k-point. None of the orders that were searched is one.", "The remaining notes are on the crystal's structure and ground state.", "The crystal's relaxation began in space group P-62m with 9 atoms in the primitive cell, and didn't keep that symmetry.", "Another structure of this formula, one built by analogy with a form of CeCoAl, in space group C2/m, lies 9 meV per atom below the crystal.", "Against the structure on which the magnetic orders were first compared, the lowest one's relaxation strains the crystal by up to 2.4% and shifts atoms by up to 0.12 Å."]}}